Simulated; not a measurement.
{"formula": "LiMn2Cr3O8", "space_group": "R3m", "property": "magnetic ground state among collinear orders", "method": {"name": "r²SCAN+U (U = 1.7 eV on Mn and 1 eV on Cr)", "program": "dft", "known_error": "On oxides and halides with a U in our tests, it told rightly whether a magnet has a net moment or is an antiferromagnet in 158 of 184, missed measured ordered moments by 0.3 μB on average, and gave an order to 10 of 11 that really have none. Its competing phases and elements may have used any of our builds. Put on one zero, their energies agreed within 0.13 meV per atom in nine of ten, but about one magnetic run in fifty ended in another state."}, "notes": ["The moments are spins alone, and a site's is that within a sphere whose radius is about 0.4 of its atom's shortest bond.", "A label such as Mn1 counts that element's sites, in the structure's order.", "In our tests on oxides, the gap in r²SCAN with a U missed measured ones by 0.5 eV on average, and was about as often too wide as too narrow."], "caution": "Some of these results are doubtful; see the notes after them.", "structure": {"cell": {"a": 5.925, "c": 14.341}, "sites": [["Li", "3a", 0, 0, 0], ["Mn", "3a", 0, 0, 0.2558], ["Mn", "3a", 0, 0, 0.6314], ["Cr", "9b", 0.1684, 0.8316, 0.4628], ["O", "3a", 0, 0, 0.3944], ["O", "3a", 0, 0, 0.866], ["O", "9b", 0.1462, 0.8538, 0.7135], ["O", "9b", 0.1877, 0.8123, 0.2116]], "relaxed_in": "r²SCAN+U (U = 1.7 eV on Mn and 1 eV on Cr)", "starting_structure": "a calculated one from the Alexandria database"}, "values": {"magnetic_order": "ferrimagnetic", "kind_of_order_is_decided_in_this_method": true, "net_moment_μB_per_formula_unit": 7.0, "magnetisation_T": 0.56, "site_moments_μB": {"Mn1": -3.96, "Mn2": 2.71, "Cr": 2.42}, "list_of_orders": [{"order": "the ground state's order (spins opposed in none of the Cr–Mn2 pairs at 2.91 Å, none at 2.98 Å and all of the Cr–Mn1 pairs at 3.44 Å)", "energy_meV_per_magnetic_atom": -9.0}, {"order": "spins opposed in 1/3 of the Cr–Mn2 pairs at 2.91 Å, 1/3 at 2.98 Å and 1/3 of the Cr–Mn1 pairs at 3.44 Å", "energy_meV_per_magnetic_atom": -5.2}, {"order": "spins opposed in 1/3 of the Cr–Mn2 pairs at 2.91 Å, 1/3 at 2.98 Å and 2/3 of the Cr–Mn1 pairs at 3.44 Å", "energy_meV_per_magnetic_atom": -4.7}, {"order": "parallel spins", "energy_meV_per_magnetic_atom": 0}, {"order": "spins opposed in all of the Cr–Mn2 pairs at 2.91 Å, none at 2.98 Å and all of the Cr–Mn1 pairs at 3.44 Å", "energy_meV_per_magnetic_atom": 1.3}, {"order": "Cr opposed to Mn (spins opposed in all of the Cr–Mn2 pairs at 2.91 Å, all at 2.98 Å and all of the Cr–Mn1 pairs at 3.44 Å)", "energy_meV_per_magnetic_atom": 4.2}]}, "ground_state": {"method": "r²SCAN+U", "program": "dft", "energy_above_hull_meV_per_atom": 7}, "notes_on_the_results": {"notes": ["By their coarse meshes of k-points, the list's energies can be several meV off.", "Spins are parallel out to 2.99 Å, and opposed in all of the Cr–Mn1 pairs at 3.43 Å and in all at 3.47 Å.", "This is the lowest state found from 12 collinear starts. The list's distances and energies, per Mn or Cr atom, are from rougher runs with fewer k-points, on the structure relaxed from parallel spins. With the two compared states relaxed and with the full k-points, this state lies 10.4 meV per Mn or Cr atom below parallel spins. The list leaves out further states, from −3.6 up."]}}